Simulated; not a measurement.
{"formula": "La2RhPd3In2", "space_group": "P3m1", "property": "Bader charges", "method": {"name": "r²SCAN, with Bader's analysis of the density", "program": "our DFT code", "known_error": "In our tests on over 100 crystals, our DFT code's and VASP's mean charges of an element differed by 0.01 e in the median, and by about 0.3 e at most, in perchlorates, where our DFT code's match a calculation with all the electrons."}, "notes": ["A Bader charge is not an oxidation state: in a salt it's usually smaller, and in an alloy it also counts how the atoms share the space.", "Our own script averages the atoms' charges, and gives any maximum of the density on a bond between two like atoms of a non-metal or metalloid to those atoms.", "Electrons between the atoms, as in an electride, count as an atom's unless the density has a maximum there."], "values": {"mean_charges_e": {"La": 1.52, "Rh": -1.0, "Pd": -0.86, "In": 0.27}, "mean_basin_volumes_Å3": {"La": 21.8, "Rh": 22.5, "Pd": 22.1, "In": 21.1}}, "structure": {"cell": {"a": 4.629, "c": 9.415}, "sites": [["La", "1a", 0, 0, 0], ["La", "1b", "1/3", "2/3", 0.4885], ["Rh", "1a", 0, 0, 0.3167], ["Pd", "1a", 0, 0, 0.672], ["Pd", "1b", "1/3", "2/3", 0.1648], ["Pd", "1b", "1/3", "2/3", 0.8218], ["In", "1c", "2/3", "1/3", 0.2531], ["In", "1c", "2/3", "1/3", 0.7461]], "relaxed_in": "r²SCAN", "starting_structure": "a calculated one from the Open Quantum Materials Database"}, "ground_state": {"method": "r²SCAN", "program": "our DFT code", "energy_above_hull_meV_per_atom": 12, "magnetic_order": "none"}, "run_times": {"this_property": ["Our DFT code, r²SCAN single point with Bader charges (8 atoms, 576 k-points): 41 s on 4 vCPUs (AMD EPYC)."]}}